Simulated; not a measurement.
{"formula": "AgSbTe2", "space_group": "R-3m", "property": "Bader charges", "method": {"name": "r²SCAN+rVV10, with Bader's analysis of the density", "program": "our DFT code", "known_error": "In our tests on over 100 crystals, our DFT code's and VASP's mean charges of an element differed by 0.01 e in the median, and by about 0.3 e at most, in perchlorates, where our DFT code's match a calculation with all the electrons."}, "notes": ["A Bader charge is not an oxidation state: in a salt it's usually smaller, and in an alloy it also counts how the atoms share the space.", "Our own script averages the atoms' charges, and gives any maximum of the density on a bond between two like atoms of a non-metal or metalloid to those atoms.", "Electrons between the atoms, as in an electride, count as an atom's unless the density has a maximum there.", "The values leave out spin–orbit coupling.", "The remaining notes are on the crystal's structure and ground state.", "r²SCAN+rVV10 puts Cu's and Ag's filled d levels too high, so such a compound's gap is typically 0.6 to 1.1 eV too narrow, and can close."], "values": {"mean_charges_e": {"Ag": 0.2, "Sb": 0.58, "Te": -0.39}, "mean_basin_volumes_Å3": {"Ag": 20.7, "Sb": 25.5, "Te": 32.5}}, "structure": {"cell": {"a": 4.314, "c": 20.698}, "sites": [["Ag", "3a", 0, 0, 0], ["Sb", "3b", 0, 0, 0.5], ["Te", "6c", 0, 0, 0.2542]], "relaxed_in": "r²SCAN+rVV10", "starting_structure": "a calculated one from the Materials Project"}, "ground_state": {"method": "r²SCAN+rVV10", "program": "our DFT code", "energy_above_hull_meV_per_atom": 11, "magnetic_order": "none"}, "run_times": {"this_property": ["Our DFT code, r²SCAN+rVV10 single point with Bader charges (4 atoms, 2,048 k-points): 12 s on 4 vCPUs (AMD EPYC)."]}}